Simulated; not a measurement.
{"fragment": "SiN", "formula": "SiN", "face": "θ-CuAl₂(001)", "about": "Part of a survey of atoms and small clusters of C, B, Si and P, some with N or O, which a precursor or co-reactant might leave in the thermal atomic layer deposition of CuAl2 on itself. The slab was cut from the crystal at rev-vdW-DF2's lattice (a = 6.044, c = 4.870 Å), and is 7.1 Å thick, with its lowest 55% of atoms held and Al outermost. In rev-vdW-DF2 it had the lowest surface energy of 29 endings of 9 low-index faces that aren't polar, each in its smallest cell, at chemical potentials midway between those of the film's equilibria with its two neighbouring solids. In rev-vdW-DF2's tests of this slab with Cl, CO and an adatom, a finer k-mesh than the energies' moved an energy of adsorption by up to 0.07 eV (5.8%), a wider cell (where the site was the same) by 0.02 eV (1.8%), and more held layers by 0.10 eV (8.0%), where the percentages are of those energies' mean size. The film is taken to be this form of the crystal, though it may grow in another, or be amorphous.", "method": "Plane-wave PAW DFT. rev-vdW-DF2 made the structures and vibrations, from starts that learned potentials proposed, and r²SCAN+rVV10, optB88-vdW and RPBE are single points on those structures. optB88-vdW is close kin to rev-vdW-DF2, so their agreement shows little, and RPBE has no dispersion, so it binds large fragments too weakly. A star marks what is adsorbed. Each fragment is alone in its cell on a clean face, where a film that grows is crowded and rough. Energies are electronic, with no zero-point energy unless they say so. The slab is Al64Cu24, with its lowest 48 atoms held, in a cell of 1.46 nm² by 22.5 Å, with a dipole correction. Its k-mesh is 3×3 for structures and 3×3 for energies, which are extrapolated from a Gaussian smearing of 0.2 eV. Each energy had a search for lower electronic states. rev-vdW-DF2's also tested for a magnet, and the other methods have spin only where it found one. Free molecules and solids were relaxed in rev-vdW-DF2 too, in cells and meshes of their own, and each method has one cutoff for them and the slab. Atoms count as bonded within 1.22 times the sum of their covalent radii plus 0.1 Å, and hollows of different stacking aren't told apart. Wavenumbers are with the slab held still, so by the reduced mass the stretch of a bond to one of its atoms is too low, by up to about half where that atom is much the lighter.", "search": "The learned potential PET-MAD relaxed 40 starts, which were made by docking it at random sites. It then tried 16 changes to the lowest. Another learned potential relaxed 48 more starts. DFT relaxed 5 of the proposed structures.", "known_errors": ["Against 9 binding energies of H, O and small molecules on Ru, Rh and Ir, derived from measurements, the mean absolute error was 0.33 eV (29% of the mean size) in rev-vdW-DF2, 0.49 (43%) in r²SCAN+rVV10, 0.33 (29%) in optB88-vdW and 0.29 (25%) in RPBE. In rev-vdW-DF2, all of them were too strong. RPBE's error is mostly that of NH₃ and two alkanes, which it binds too weakly or not at all. In rev-vdW-DF2, 7 differences between them of over 0.2 eV (0.61 on average) were 25% off, and 100% had the right sign. So rev-vdW-DF2 missed our pass mark (0.2 eV and 25%, with differences under 50% off and 85% right in sign). Trends between faces are barely tested. No measured case had a halogen, a precursor or a large ligand, or was on Mo or a compound.", "No measured case had B, Si, P, a bare cluster or a C–C scission, and the error in an energy of formation grows with each atom.", "A random 75 early fragments were searched again, about three times as hard and from another seed. In rev-vdW-DF2 that found a state over 0.1 eV lower (3% of a mean formation energy) in 6 of them, by at most 0.8 eV. The larger ones among them had had about 50 to 65 starts on PET-MAD, where later ones have 112."], "first_starts_that_became_something_else_on_PET-MAD": {"N* + Si*": 1}, "formation_energy_eV": {"reaction": "NH3(g) + SiH4(g) → SiN* + 3.5 H2(g)", "rev-vdW-DF2": -0.25, "r²SCAN+rVV10": -0.1, "optB88-vdW": -0.34, "RPBE": 0.36, "range": "0.70 eV, 267% of their mean size (0.24 eV without RPBE)", "signs": "differ, but only by RPBE's"}, "in_rev-vdW-DF2": {"bonded": "N to 2 Al and 1 Cu; Si to 2 Al and 1 Cu", "bonds_to_the_slab_Å": {"N1–Al(s)": [1.88, 1.89], "N1–Cu(s)": [2.15], "Si2–Al(s)": [2.47, 2.49], "Si2–Cu(s)": [2.5]}, "own_bonds_Å": {"N1–Si2": 1.78}, "bader_charge_e": -2.25, "bader_charges_e": {"N1": -2.18, "Si2": -0.07}, "work_function_eV": {"clean": 4.06, "with_it": 4.15}, "d_band_centre_of_the_bonded_atoms_when_clean_eV": -3.8, "largest_move_of_a_slab_atom_Å": 0.37, "wavenumbers_cm-1": "229 239 277 326 543 711", "poses_and_their_eV_above_it_on_the_structures_mesh": [["N to 2 Al and 1 Cu; Si to 2 Al and 1 Cu", 0.0], ["N to 2 Al; Si to 3 Al", 0.04], ["N to 2 Al; Si to 2 Al", 0.24], ["N to 3 Al; Si to 4 Al and 1 Cu", 0.41]], "structure_Å": "N1 0.00 0.00 0.82; Si2 -1.61 0.49 1.43; Cu(s) -1.07 0.32 -1.01; Al(s) 0.13 -1.79 0.22; Al(s) 1.38 1.06 0.11; Al(s) -3.25 -0.87 0.18; Al(s) -2.05 2.60 0.17"}, "run_times": ["a search for a fragment's poses with the learned potential PET-MAD (90 atoms): 175 s on 16 vCPUs (AMD EPYC).", "relaxations with a learned potential, and not DFT (90 atoms): 6 s on one shared H100.", "rev-vdW-DF2 relaxation of a slab, 6 runs (88 to 90 atoms): 45 to 284 s each on 16 vCPUs (AMD EPYC, Intel Xeon).", "rev-vdW-DF2 single point on a slab, with a search for lower electronic states, 4 runs (88 to 90 atoms): 23 to 751 s each on 16 vCPUs (AMD EPYC, Intel Xeon).", "r²SCAN+rVV10 single point on a slab, with a search for lower electronic states, 2 runs (88 to 90 atoms): 96 to 272 s each on 16 vCPUs (AMD EPYC, Intel Xeon).", "optB88-vdW single point on a slab, with a search for lower electronic states, 2 runs (88 to 90 atoms): 29 to 92 s each on 16 vCPUs (AMD EPYC, Intel Xeon).", "RPBE single point on a slab, with a search for lower electronic states, 2 runs (88 to 90 atoms): 28 to 39 s each on 16 vCPUs (AMD EPYC).", "rev-vdW-DF2 force constants of an adsorbate by finite differences in the DFT code (90 atoms): 379 s on 16 vCPUs (Intel Xeon)."]}